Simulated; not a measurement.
{"material": "Pnma NiGe(001) on P-6m2 NbN(10-10)", "family": "joints between two conductors", "design": {"substrate": "NbN P-6m2", "film": "NiGe", "fit": 1}, "method": "One abrupt interface between two stoichiometric slabs in vacuum, at 0 K, with the film strained to the substrate. Indices are on the axes of each space group's standard setting. Each crystal was relaxed beforehand in r²SCAN+rVV10 in VASP. The learned potential PET-MAD ranked its faces and endings, and with D3 chose the arrangement, and but for magnetic metals and some other magnets set the film's thinning and inner displacements and each slab's far face, which DFT holds as they are. r²SCAN+rVV10 in our DFT code (PAW, 480 eV, dipole correction) relaxed up to 6 Å on each side of the interface, and the same atoms of each slab alone, for up to three pairs of endings. The values are those of the pair with the highest work of separation less the cost of its two cuts, which is the potential's less what the bare slabs gain in DFT.", "check_against_measurements": {"summary": "The works were compared with published values for 30 pairs. The 6 pairs of solid elements, whose values rest on estimated surface energies, were 0.27 J/m² off (root mean square), but the 24 of a metal on a carbide, nitride or boride, mostly measured as liquid drops and then raised by 28% (the median by which the solid metals' calculated surface energies exceed their liquids' measured surface tensions), were 1.3 J/m² too high on average, and their differences hardly beat predicting none (1.15 against 1.26 J/m²). The work functions of 41 faces, nearly all of elements, were 0.31 eV off, and 0.11 eV too low on average. Works between other compounds, and the distance, are unchecked. About a fifth of the library was added after this comparison: most of its magnets, ordered alloys and semimetals, every crystal of over 24 atoms, and those with Pr, Nd or a noble gas.", "properties": {"work of separation": {"bar": "missed, with an error in a change of 1.18 J/m², against a bar of 0.45 and 1.44 for predicting no change", "least_change_taken_as_resolved": "1.45 J/m²"}, "contact potential": {"bar": "missed, with an error in a change of 0.41 eV, against a bar of 0.30 and 0.82 for predicting no change", "least_change_taken_as_resolved": "0.45 eV"}}}, "warnings": ["Nothing tests how far the two crystals would react in time, or whether this interface could be grown. Other faces, endings or oxygen contents can give very different values."], "substrate": {"formula": "NbN", "space_group": "P-6m2", "lattice_lengths_A": [2.948, 2.948, 2.873], "face": "(10-10)", "cells_in_the_ending": 1, "outer_planes_before_relaxing": "N, Nb at 0.9 Å, N at 2.6 Å", "on_the_relaxed_bare_face": "each element's outermost atom lies at a depth of 0.0 Å for N and 0.6 Å for Nb", "bare_work_function_eV": 5.58}, "film": {"formula": "NiGe", "space_group": "Pnma", "lattice_lengths_A": [5.315, 3.426, 5.777], "face": "(001)", "cells_in_the_ending": 1, "outer_planes_before_relaxing": "Ge, Ni at 0.6 Å, Ni at 1.3 Å, Ge at 1.9 Å", "on_the_relaxed_bare_face": "each element's outermost atom lies at a depth of 0.0 Å for Ge and 0.7 Å for Ni", "note": "The lattice lengths are the unstrained crystal's, and the bare levels the strained film's.", "bare_work_function_eV": 4.55}, "fit": "5 cells of NiGe(001) on 11 of NbN(10-10), with [1-10] along [2-423], in 93.2 Å² and 190 atoms; the film is strained by +3.8% and −1.4% in the plane and −1.3% along its normal", "values": {"work_of_separation_J_per_m2": 2.02, "shortest_distance_across_A": 1.92, "contact_potential_eV": -1.03}, "standard_errors": {}, "definitions": {"work_of_separation_J_per_m2": "The energy to part the interface into two relaxed slabs, with the film still strained.", "shortest_distance_across_A": "The shortest distance between an atom of the substrate and one of the film.", "contact_potential_eV": "The film's work function less the substrate's, on the bare faces that join."}, "search": ["the learned potential PET-MAD, with D3's dispersion, relaxed 32 placings, and has a work of separation of 1.95 J/m² for this one", "NbN ends, before relaxing and in one cell of its face, in N, Nb at 0.9 Å, N at 2.6 Å", "NiGe ends, before relaxing and in one cell of its face, in Ge, Ni at 0.6 Å, Ni at 1.3 Å, Ge at 1.9 Å"], "other_endings": [], "bonding": "shortest distance across 1.92 Å (Ni–N, the film's atom first); contacts within 1.17 times their covalent radii and 0.7 Å of both atoms' shortest: Ni–N 5.4 per nm² at 1.92–2.02 Å, Ge–N 5.4 per nm² at 1.92–1.99 Å", "structure": {"cell_A": [[2.873, 5.896, 0.0], [-11.491, 8.844, 0.0], [0.0, 0.0, 35.84]], "symbols": "Nb N Nb N Nb N Nb N Nb N Nb N Nb N Nb N Nb N Nb N Nb N Nb N Nb N Nb N Nb N Nb N Nb N Nb N Nb N Nb N Nb N Nb N Nb N Nb N Nb N Nb N Nb N Nb N Nb N Nb N Nb N Nb N Nb N Nb N Nb N Nb N Nb N Nb N Nb N Nb N Nb N Nb N Nb N Nb N Nb N Nb N Nb N Nb N Nb N Nb N Nb N Nb N Nb N Nb N Nb N Ge Ni Ni Ge Ge Ni Ni Ge Ge Ni Ni Ge Ge Ni Ni Ge Ge Ni Ni Ge Ge Ni Ni Ge Ge Ni Ni Ge Ge Ni Ni Ge Ge Ni Ni Ge Ge Ni Ni Ge Ge Ni Ni Ge Ge Ni Ni Ge Ge Ni Ni Ge Ge Ni Ni Ge Ge Ni Ni Ge Ge Ni Ni Ge Ge Ni Ni Ge Ge Ni Ni Ge Ge Ni Ni Ge Ge Ni Ni Ge", "substrate_atoms": 110, "positions_from_the_learned_potential_A": [[-8.62, 11.79, 6.58], [-7.18, 10.31, 7.42], [-8.62, 10.32, 9.11], [-7.18, 8.84, 9.97], [-8.62, 11.79, 11.67], [-7.18, 10.32, 12.52], [-8.62, 10.32, 14.23], [-7.17, 8.84, 15.08], [-8.6, 8.85, 16.79], [-7.21, 10.33, 17.49], [-8.62, 14.74, 6.58], [-7.18, 13.26, 7.42], [-8.62, 13.27, 9.11], [-7.18, 11.79, 9.97], [-8.62, 14.74, 11.67], [-7.18, 13.27, 12.52], [-8.62, 13.27, 14.23], [-7.19, 11.8, 15.08], [-8.63, 11.8, 16.8], [-7.17, 13.29, 17.51], [-5.75, 8.84, 6.58], [-4.31, 7.37, 7.42], [-5.75, 7.37, 9.11], [-4.31, 5.9, 9.97], [-5.75, 8.84, 11.67], [-4.31, 7.37, 12.52], [-5.74, 7.37, 14.24], [-4.31, 5.9, 15.09], [-5.73, 5.9, 16.82], [-4.25, 7.39, 17.53], [-5.75, 11.79, 6.58], [-4.31, 10.31, 7.42], [-5.75, 10.32, 9.11], [-4.31, 8.84, 9.97], [-5.75, 11.79, 11.67], [-4.31, 10.32, 12.52], [-5.74, 10.32, 14.24], [-4.32, 8.85, 15.08], [-5.76, 8.83, 16.82], [-4.35, 10.33, 17.45], [-8.62, 8.84, 6.58], [-7.18, 7.37, 7.42], [-8.62, 7.37, 9.11], [-7.18, 5.9, 9.97], [-8.62, 8.84, 11.67], [-7.18, 7.37, 12.52], [-8.62, 7.37, 14.23], [-7.18, 5.9, 15.08], [-5.76, 11.81, 16.79], [-7.15, 7.35, 17.53], [-2.87, 5.89, 6.58], [-1.44, 4.42, 7.42], [-2.87, 4.42, 9.11], [-1.44, 2.95, 9.97], [-2.87, 5.9, 11.67], [-1.44, 4.42, 12.52], [-2.87, 4.43, 14.23], [-1.45, 2.95, 15.06], [-2.88, 2.91, 16.81], [-1.46, 4.42, 17.44], [-2.87, 8.84, 6.58], [-1.44, 7.37, 7.42], [-2.87, 7.37, 9.11], [-1.44, 5.9, 9.97], [-2.87, 8.84, 11.67], [-1.44, 7.37, 12.52], [-2.87, 7.37, 14.23], [-1.44, 5.89, 15.08], [-2.88, 5.89, 16.8], [-1.39, 7.33, 17.5], [-5.75, 5.89, 6.58], [-4.31, 4.42, 7.42], [-2.87, 10.32, 9.11], [-1.44, 8.84, 9.97], [-5.75, 5.9, 11.67], [-4.31, 4.42, 12.52], [-5.74, 4.42, 14.24], [-1.43, 8.84, 15.08], [-2.84, 8.87, 16.78], [-4.34, 4.4, 17.57], [-0.0, 2.95, 6.58], [-10.06, 10.31, 7.42], [-0.0, 1.47, 9.11], [-10.06, 8.84, 9.97], [0.0, 2.95, 11.67], [-10.05, 10.32, 12.52], [0.0, 1.47, 14.23], [-10.06, 8.84, 15.08], [2.83, 5.9, 16.8], [-10.11, 10.31, 17.45], [-0.0, 5.89, 6.58], [1.43, 4.42, 7.42], [-0.0, 4.42, 9.11], [1.43, 2.95, 9.97], [-0.0, 5.9, 11.67], [1.44, 4.42, 12.52], [0.0, 4.42, 14.23], [1.43, 2.95, 15.08], [-0.02, 2.95, 16.78], [1.42, 4.4, 17.56], [-2.87, 2.95, 6.58], [-1.44, 1.47, 7.42], [-0.0, 7.37, 9.11], [1.43, 5.9, 9.97], [-2.87, 2.95, 11.67], [-1.44, 1.47, 12.52], [0.0, 7.37, 14.23], [1.44, 5.89, 15.07], [0.03, 5.91, 16.8], [-1.43, 1.49, 17.46], [-5.52, 8.02, 29.26], [-7.67, 8.68, 28.73], [-5.45, 10.1, 28.13], [-3.22, 9.51, 27.65], [-6.89, 9.19, 26.53], [-4.64, 8.61, 26.0], [-5.24, 4.17, 25.33], [-4.62, 10.64, 24.72], [-5.52, 8.05, 23.74], [-7.8, 8.65, 23.15], [-5.47, 10.11, 22.53], [-3.14, 9.52, 21.87], [-7.05, 9.2, 20.96], [-4.85, 8.7, 20.56], [-5.01, 4.02, 19.44], [-4.39, 10.64, 19.34], [-7.25, 10.97, 29.26], [-9.39, 11.63, 28.73], [-7.18, 13.05, 28.13], [-7.81, 6.56, 27.65], [-8.61, 12.14, 26.53], [-6.36, 11.56, 26.0], [-6.96, 7.12, 25.33], [-9.22, 7.69, 24.72], [-7.23, 10.99, 23.78], [-9.47, 11.53, 23.09], [-7.23, 12.97, 22.49], [-7.77, 6.6, 21.93], [-8.55, 12.07, 20.77], [-6.23, 11.46, 20.42], [-7.13, 7.23, 19.52], [-9.48, 7.64, 19.35], [-8.97, 13.92, 29.26], [0.37, 5.73, 28.73], [-0.28, 1.26, 28.13], [-9.54, 9.51, 27.65], [1.15, 6.25, 26.53], [-10.96, 8.61, 26.0], [-8.69, 10.07, 25.33], [0.55, 1.8, 24.72], [-8.99, 13.94, 23.72], [0.24, 5.67, 23.07], [-0.41, 1.26, 22.47], [-9.67, 9.43, 22.05], [0.93, 6.25, 20.75], [-11.18, 8.63, 20.49], [-8.04, 10.28, 19.21], [-10.4, 10.51, 19.37], [-2.07, 2.13, 29.26], [-1.35, 8.68, 28.73], [-2.0, 4.21, 28.13], [0.23, 3.62, 27.65], [-3.44, 3.3, 26.53], [-1.19, 2.71, 26.0], [1.08, 4.17, 25.33], [-1.18, 4.75, 24.72], [-2.08, 2.14, 23.78], [-1.42, 8.58, 23.11], [-2.01, 4.11, 22.45], [0.28, 3.62, 21.84], [-3.31, 3.14, 20.77], [-0.97, 2.48, 20.23], [1.09, 4.14, 19.52], [-1.23, 4.63, 19.32], [-3.8, 5.07, 29.26], [-5.95, 5.73, 28.73], [-3.73, 7.16, 28.13], [-1.49, 6.56, 27.65], [-5.17, 6.25, 26.53], [-2.92, 5.66, 26.0], [-0.64, 7.12, 25.33], [-2.9, 7.69, 24.72], [-3.77, 5.07, 23.72], [-6.01, 5.66, 23.11], [-3.8, 7.13, 22.47], [-1.55, 6.55, 21.85], [-5.27, 6.24, 20.77], [-3.04, 5.57, 20.39], [-1.01, 7.08, 19.45], [-3.36, 7.62, 19.28]], "relaxed_positions_A": [[-8.62, 11.79, 6.58], [-7.18, 10.31, 7.42], [-8.62, 10.32, 9.11], [-7.18, 8.84, 9.97], [-8.62, 11.79, 11.67], [-7.18, 10.32, 12.52], [-8.62, 10.32, 14.22], [-7.17, 8.84, 15.08], [-8.6, 8.85, 16.76], [-7.22, 10.33, 17.45], [-8.62, 14.74, 6.58], [-7.18, 13.26, 7.42], [-8.62, 13.27, 9.11], [-7.18, 11.79, 9.97], [-8.62, 14.74, 11.67], [-7.18, 13.27, 12.52], [-8.62, 13.26, 14.22], [-7.18, 11.8, 15.08], [-8.63, 11.8, 16.79], [-7.16, 13.28, 17.48], [-5.75, 8.84, 6.58], [-4.31, 7.37, 7.42], [-5.75, 7.37, 9.11], [-4.31, 5.9, 9.97], [-5.75, 8.84, 11.67], [-4.31, 7.37, 12.52], [-5.74, 7.37, 14.23], [-4.3, 5.9, 15.1], [-5.73, 5.91, 16.81], [-4.23, 7.38, 17.5], [-5.75, 11.79, 6.58], [-4.31, 10.31, 7.42], [-5.75, 10.32, 9.11], [-4.31, 8.84, 9.97], [-5.75, 11.79, 11.67], [-4.31, 10.32, 12.52], [-5.74, 10.32, 14.23], [-4.31, 8.85, 15.09], [-5.76, 8.84, 16.81], [-4.35, 10.34, 17.42], [-8.62, 8.84, 6.58], [-7.18, 7.37, 7.42], [-8.62, 7.37, 9.11], [-7.18, 5.9, 9.97], [-8.62, 8.84, 11.67], [-7.18, 7.37, 12.52], [-8.62, 7.37, 14.22], [-7.18, 5.9, 15.08], [-5.75, 11.81, 16.76], [-7.15, 7.36, 17.48], [-2.87, 5.89, 6.58], [-1.44, 4.42, 7.42], [-2.87, 4.42, 9.11], [-1.44, 2.95, 9.97], [-2.87, 5.9, 11.67], [-1.44, 4.42, 12.52], [-2.87, 4.42, 14.23], [-1.44, 2.95, 15.07], [-2.87, 2.91, 16.8], [-1.46, 4.41, 17.43], [-2.87, 8.84, 6.58], [-1.44, 7.37, 7.42], [-2.87, 7.37, 9.11], [-1.44, 5.9, 9.97], [-2.87, 8.84, 11.67], [-1.44, 7.37, 12.52], [-2.87, 7.37, 14.23], [-1.44, 5.89, 15.08], [-2.87, 5.88, 16.78], [-1.39, 7.34, 17.45], [-5.75, 5.89, 6.58], [-4.31, 4.42, 7.42], [-2.87, 10.32, 9.11], [-1.44, 8.84, 9.97], [-5.75, 5.9, 11.67], [-4.31, 4.42, 12.52], [-5.74, 4.42, 14.23], [-1.43, 8.84, 15.08], [-2.84, 8.87, 16.76], [-4.35, 4.41, 17.52], [-0.0, 2.95, 6.58], [-10.06, 10.31, 7.42], [-0.0, 1.47, 9.11], [-10.06, 8.84, 9.97], [0.0, 2.95, 11.67], [-10.05, 10.32, 12.52], [-0.0, 1.47, 14.22], [-10.06, 8.84, 15.08], [2.83, 5.9, 16.78], [-10.12, 10.31, 17.4], [-0.0, 5.89, 6.58], [1.43, 4.42, 7.42], [-0.0, 4.42, 9.11], [1.43, 2.95, 9.97], [0.0, 5.9, 11.67], [1.44, 4.42, 12.52], [-0.0, 4.42, 14.22], [1.43, 2.95, 15.07], [-0.02, 2.95, 16.76], [1.42, 4.4, 17.5], [-2.87, 2.95, 6.58], [-1.44, 1.47, 7.42], [-0.0, 7.37, 9.11], [1.43, 5.9, 9.97], [-2.87, 2.95, 11.67], [-1.44, 1.47, 12.52], [-0.0, 7.37, 14.22], [1.44, 5.88, 15.06], [0.02, 5.91, 16.79], [-1.43, 1.47, 17.39], [-5.52, 8.03, 29.29], [-7.67, 8.69, 28.77], [-5.45, 10.12, 28.16], [-3.22, 9.52, 27.68], [-6.89, 9.21, 26.57], [-4.64, 8.62, 26.04], [-5.24, 4.19, 25.36], [-4.62, 10.65, 24.75], [-5.5, 8.07, 23.79], [-7.78, 8.66, 23.2], [-5.47, 10.13, 22.57], [-3.16, 9.55, 21.88], [-7.07, 9.21, 21.02], [-4.88, 8.74, 20.55], [-4.97, 4.14, 19.42], [-4.36, 10.66, 19.31], [-7.25, 10.98, 29.29], [-9.4, 11.64, 28.77], [-7.18, 13.06, 28.16], [-7.82, 6.58, 27.68], [-8.62, 12.15, 26.57], [-6.36, 11.57, 26.04], [-6.97, 7.13, 25.36], [-9.22, 7.7, 24.75], [-7.24, 11.02, 23.81], [-9.49, 11.56, 23.11], [-7.24, 13.0, 22.52], [-7.78, 6.63, 21.97], [-8.54, 12.07, 20.77], [-6.2, 11.47, 20.43], [-7.15, 7.25, 19.47], [-9.5, 7.63, 19.33], [-8.97, 13.93, 29.29], [0.37, 5.74, 28.77], [-0.28, 1.27, 28.16], [-9.54, 9.52, 27.68], [1.15, 6.26, 26.57], [-10.96, 8.62, 26.04], [-8.69, 10.08, 25.36], [0.55, 1.81, 24.75], [-8.99, 13.95, 23.76], [0.23, 5.67, 23.07], [-0.41, 1.24, 22.51], [-9.66, 9.46, 22.08], [0.93, 6.25, 20.75], [-11.17, 8.67, 20.48], [-7.96, 10.26, 19.21], [-10.33, 10.49, 19.32], [-2.08, 2.14, 29.29], [-1.35, 8.69, 28.77], [-2.01, 4.22, 28.16], [0.23, 3.63, 27.68], [-3.45, 3.31, 26.57], [-1.19, 2.73, 26.04], [1.08, 4.19, 25.36], [-1.18, 4.76, 24.75], [-2.08, 2.15, 23.8], [-1.44, 8.6, 23.12], [-2.03, 4.14, 22.5], [0.26, 3.61, 21.85], [-3.28, 3.15, 20.75], [-0.92, 2.46, 20.23], [1.11, 4.13, 19.47], [-1.22, 4.62, 19.32], [-3.8, 5.09, 29.29], [-5.95, 5.74, 28.77], [-3.73, 7.17, 28.16], [-1.5, 6.58, 27.68], [-5.17, 6.26, 26.57], [-2.92, 5.67, 26.04], [-0.65, 7.13, 25.36], [-2.9, 7.7, 24.75], [-3.77, 5.09, 23.76], [-6.02, 5.68, 23.14], [-3.78, 7.15, 22.51], [-1.55, 6.58, 21.86], [-5.25, 6.27, 20.8], [-3.02, 5.57, 20.42], [-1.05, 7.09, 19.41], [-3.4, 7.59, 19.29]], "largest_force_eV_per_A": 0.053}, "run_times": ["structure search with the learned potential PET-MAD and D3 (190 atoms): 400 s on 16 vCPUs (AMD EPYC).", "r²SCAN+rVV10 relaxation of a slab in our DFT code, 3 runs (80 to 190 atoms): 175 to 866 s each on 16 vCPUs (AMD EPYC, Intel Xeon).", "r²SCAN+rVV10 single point of a slab in our DFT code, 3 runs (80 to 190 atoms): 105 to 621 s each on 16 vCPUs (AMD EPYC)."]}